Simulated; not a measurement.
{"formula": "Mg3MoN4", "space_group": "Pmn2_1", "property": "point defect", "of": {"defect": "Fe on Mg's site", "site": ["Mg", "4b", 0.2476, 0.3309, 0.4993]}, "method": {"name": "DD-RSH-CAM supercell at one k-point, with the atoms held where r²SCAN left them after a search in PBEsol, and corrected for its size", "program": "VASP 6.6.1, with our DFT code for the band gap and the permittivities, and pydefect 0.10.1 for the correction", "known_error": "Only four levels of V to Ni in semiconductors were checked, which were 0.5 eV from measured ones on average and up to 1.2."}, "notes": ["An electron that might trap itself beside it wasn't sought. Only the nearest neighbours are listed, so longer bonds may be left out.", "The remaining notes are on the crystal's structure and ground state.", "The gap in r²SCAN is typically 20 to 30% too narrow, by our tests."], "caution": "Some of these results are doubtful; see the notes after them.", "structure": {"cell": {"a": 6.726, "b": 5.816, "c": 5.229}, "sites": [["Mg", "2a", 0, 0.1612, 0], ["Mg", "4b", 0.2476, 0.3309, 0.4993], ["Mo", "2a", 0, 0.8293, 0.4906], ["N", "2a", 0, 0.1351, 0.5969], ["N", "2a", 0, 0.8266, 0.1381], ["N", "4b", 0.2305, 0.6774, 0.5976]], "relaxed_in": "r²SCAN", "starting_structure": "a calculated one from the Materials Project"}, "values": {"host_band_gap_eV": 5.11, "stable_charges": null, "transition_levels": [{"charges": "+1/0", "above_valence_band_eV": null, "below_conduction_band_eV": null}, {"charges": "0/-1", "above_valence_band_eV": null, "below_conduction_band_eV": null}, {"charges": "-1/-2", "above_valence_band_eV": null, "below_conduction_band_eV": null}]}, "ground_state": {"method": "r²SCAN", "program": "our DFT code", "energy_above_hull_meV_per_atom": 0, "magnetic_order": "none"}, "notes_on_the_results": {"notes": ["Charges from +4 to −2 were calculated, in a supercell of 64 atoms whose images lie 10.3 Å apart. There, at one mean-value k-point, away from Γ, VASP relaxed 37 defect structures with PBEsol, and then, with r²SCAN, the best at each charge that the defect held. A relaxation stops, often at its first step in the second functional, once it is predicted to gain under 4 meV more in the first or 8 meV in the second, and that gain is counted. One that runs out of steps may have up to 50 meV left. The size correction (after Kumagai and Oba) uses a static permittivity of 8.6 to 10.8 by axis. Of two sites it is on the one that is lowest at a charge of 0, by 0.08 eV in PBEsol. Its other charges were started only there, and on another site its levels may differ.", "VASP then ran DD-RSH-CAM on seven of the defect's structures and on the perfect cell, with the atoms held. Those are the states that were stable in r²SCAN or might become so, with any other spin that lay lowest in PBEsol but that neither of the two could hold, and the hybrid hasn't tested any other charge. The valence-band top is the perfect cell's highest level, moved by r²SCAN's step from its k-point to the true top, and the gap of 5.1 eV is DD-RSH-CAM's by our DFT code. DD-RSH-CAM's share of exact exchange falls from 100% at short range to 20% at long range, which is the inverse of the crystal's electronic permittivity, and is half way between at 0.4 Å. Where a band edge is made of d levels whose shell isn't full, DD-RSH-CAM's gap can be far too wide: by 1 to 3 eV in the monoxides from MnO to NiO (Liu et al., 2020, J. Phys.: Condens. Matter 32, 015502). In our tests it is 0.7 eV too wide in TiO₂, whose shell is empty, and in LiCoO₂, whose cobalt has no moment, it is 6.5 eV where HSE06 gives 4.2.", "As the Fermi level rises through the gap, the defect's charge seems to go from +1 to 0, then −1, then −2. (+1/0) isn't settled, and came out 2.95 eV above the valence-band top and 2.16 eV below the conduction-band bottom. (0/−1) isn't settled, and came out 4.66 eV above the valence-band top and 0.45 eV below the conduction-band bottom. (−1/−2) isn't settled, and came out 5.01 eV above the valence-band top and 0.10 eV below the conduction-band bottom.", "Counting from the valence-band top, the study from r²SCAN's energies, in HSE06's gap of 4.3 eV, has (+2/+1) at 0.34 eV; (+1/0) at 2.49 eV; (0/−1) at 3.75 eV. That puts (+2/+1) 3.91 eV, (+1/0) 1.77 eV and (0/−1) 0.51 eV below HSE06's conduction-band bottom.", "At a charge of 0, with four unpaired electrons and 95% of the atoms' spin on one Fe, it has 4 N at 2.02 to 2.05 Å, where Mg had 4 N at 2.06 to 2.11 Å. At a charge of −1, with three unpaired electrons and 80% of the atoms' spin on one Fe, it has 4 N at 2.02 to 2.09 Å, where Mg had 4 N at 2.06 to 2.11 Å. At a charge of +1, with five unpaired electrons and 90% of the atoms' spin on one Fe, it has 4 N at 1.98 Å, where Mg had 4 N at 2.06 to 2.11 Å. At a charge of −2, with two unpaired electrons and 68% of the atoms' spin on one Fe, it has 4 N at 2.00 to 2.10 Å, where Mg had 4 N at 2.06 to 2.11 Å.", "At a charge of −1, DD-RSH-CAM leaves a force of 2.4 eV/Å, net of any in the perfect cell, on an atom, so that state might gain up to some tenths of an eV by relaxing.", "Where Fe has a partly filled d or f shell, its levels are less sure, since its structures and spins come from semilocal functionals, and a hybrid too can misplace such a shell. At a charge of −2 the host's own atoms have taken moments in the hybrid, which the runs without spin lack. That can make it far too stable, so these levels and energies can't be trusted. That near the conduction-band bottom, and at so high a charge, (−1/−2) may not lie in the gap at all, given the error of the correction for the cell's size.", "The remaining notes are on the crystal's structure and ground state.", "Learned potentials relaxed some other structures of this formula and put them higher, and DFT didn't calculate them, so one may still be lower."]}, "run_times": {"this_property": ["Our DFT code, r²SCAN DFPT permittivity and Born charges with their ground state (16 atoms, 48 k-points, further k-points of its own for the field's response): 12 s on 16 vCPUs (AMD EPYC).", "Our DFT code, RPA@r²SCAN dielectric matrix at one q-point with its ground state (16 atoms, 2 k-points, 853 empty bands, 150 eV screening cutoff): 29 s on 16 vCPUs (AMD EPYC).", "Our DFT code, DD-RSH-CAM single point (16 atoms, 36 k-points): 25 s on 16 vCPUs (AMD EPYC).", "Our DFT code, DD-RSH-CAM's screened stand-in single point with band energies (16 atoms, 36 k-points, bands at 6 k-points): 83 s on 16 vCPUs (AMD EPYC).", "Our DFT code, r²SCAN single point (16 atoms, 48 k-points): 7 s on 4 vCPUs (AMD EPYC 9R45).", "Our DFT code, HSE06 single point with band energies (16 atoms, 36 k-points, bands at 6 k-points): 66 s on 16 vCPUs (AMD EPYC).", "Our DFT code, r²SCAN single point with band energies (16 atoms, 108 k-points, bands at 4 k-points): 15 s on 4 vCPUs (AMD EPYC).", "Our DFT code, r²SCAN DFPT Γ-point phonons, permittivity and Born charges with their ground state (16 atoms, 48 k-points, further k-points of its own for the field's response): 91 s on 4 vCPUs (Intel Xeon 6975P-C).", "pydefect, finite-size charge corrections, 44 runs: 2 to 3 s each on 4 vCPUs (AMD EPYC), summing to 96 s.", "Its runs, timed or not, include those on the perfect crystal, and the semilocal search for the defect's structures."]}}